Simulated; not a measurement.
{"series": "Ions by the loss of Br from TiBrX, in the gas", "what_changes": "the ligand X", "about": "These values are gathered from the members' own records, and the series may have further members that aren't given here. A pair of members is compared in the methods that have both. The methods disagree on it if two put it in opposite orders, each by more than any stated margin, and it's otherwise too close to tell if one is within that margin. Signs are counted likewise. A percentage is null where the mean size is within the margin. Agreement between methods doesn't show that they're right.", "quantities": [{"quantity": "the threshold at 0 K of dissociative attachment, with the electron on what is lost, in eV", "methods_and_checks": ["A threshold is the least energy that an electron has to bring for the parts at rest, with no barrier or resonance calculated, and a negative one means that the step gives out energy. Single points in PySCF, in a triple-zeta basis with diffuse functions (quadruple zeta for CCSD(T)), on ωB97X-D3(BJ) structures, with a shared spin–orbit shift and, unless the value is vertical, zero-point energy. A member may never have been made. Each ion has the lowest form that any start reached. Other isomers weren't searched for, and may lie lower. Thresholds of attachment aren't checked against measurements."], "members": [{"member": "e⁻ + TiCpBr → TiCp + Br⁻ (X = Cp)", "note": "The doublet of TiCp lies too close to its quartet to be sure of its spin.", "ωB97M-V": 1.62, "PBE0-D3(BJ)": 1.58, "r²SCAN-D4": 1.59, "B2GP-PLYP-D3(BJ)": 1.67, "CCSD(T)": 1.63}, {"member": "e⁻ + TiClBr → TiCl + Br⁻ (X = Cl)", "ωB97M-V": 1.06, "PBE0-D3(BJ)": 1.04, "r²SCAN-D4": 1.04, "B2GP-PLYP-D3(BJ)": 1.2, "CCSD(T)": 1.23}, {"member": "e⁻ + TiBr2 → TiBr + Br⁻ (X = Br)", "ωB97M-V": 1.06, "PBE0-D3(BJ)": 1.05, "r²SCAN-D4": 1.04, "B2GP-PLYP-D3(BJ)": 1.2, "CCSD(T)": 1.24}], "agreement": {"margin": 0.05, "all methods": {"on_each_member's_sign": {"agree": 3, "disagree": 0}, "on_each_pair's_order": {"agree": 2, "disagree": 0, "too_close_to_tell": 1}}, "PBE0-D3(BJ) against ωB97M-V": {"on_each_member's_sign": {"agree": 3, "disagree": 0}, "on_each_pair's_order": {"agree": 2, "disagree": 0, "too_close_to_tell": 1}, "mean_difference": -0.0233, "mean_absolute_difference_as_percent_of_the_mean_size": 1.9, "mean_absolute_difference_in_changes_between_members_as_percent_of_their_mean_size": 5.4}, "r²SCAN-D4 against ωB97M-V": {"on_each_member's_sign": {"agree": 3, "disagree": 0}, "on_each_pair's_order": {"agree": 2, "disagree": 0, "too_close_to_tell": 1}, "mean_difference": -0.0233, "mean_absolute_difference_as_percent_of_the_mean_size": 1.9, "mean_absolute_difference_in_changes_between_members_as_percent_of_their_mean_size": 1.8}, "B2GP-PLYP-D3(BJ) against ωB97M-V": {"on_each_member's_sign": {"agree": 3, "disagree": 0}, "on_each_pair's_order": {"agree": 2, "disagree": 0, "too_close_to_tell": 1}, "mean_difference": 0.11, "mean_absolute_difference_as_percent_of_the_mean_size": 8.8, "mean_absolute_difference_in_changes_between_members_as_percent_of_their_mean_size": 16.1}, "CCSD(T) against ωB97M-V": {"on_each_member's_sign": {"agree": 3, "disagree": 0}, "on_each_pair's_order": {"agree": 2, "disagree": 0, "too_close_to_tell": 1}, "mean_difference": 0.12, "mean_absolute_difference_as_percent_of_the_mean_size": 9.6, "mean_absolute_difference_in_changes_between_members_as_percent_of_their_mean_size": 30.4}}}, {"quantity": "the threshold at 0 K of dissociative ionisation, in eV", "methods_and_checks": ["A threshold is the least energy that an electron has to bring for the parts at rest, with no barrier or resonance calculated, and a negative one means that the step gives out energy. Single points in PySCF, in a triple-zeta basis with diffuse functions (quadruple zeta for CCSD(T)), on ωB97X-D3(BJ) structures, with a shared spin–orbit shift and, unless the value is vertical, zero-point energy. A member may never have been made. Each ion has the lowest form that any start reached. Other isomers weren't searched for, and may lie lower. The check that follows covers only the members that are marked as within it. On 16 measured thresholds of dissociative ionisation (of halomethanes, three hydrides and three carbonyls), ωB97M-V is off by a mean of 0.25 eV (2.1%), which passes the limit of 3% that was set beforehand, as do its trends."], "members": [{"member": "e⁻ + TiCpBr → TiCp⁺ + Br + 2 e⁻ (X = Cp)", "ωB97M-V": 10.26, "PBE0-D3(BJ)": 10.34, "r²SCAN-D4": 10.45, "B2GP-PLYP-D3(BJ)": 10.42, "CCSD(T)": 10.47}, {"member": "e⁻ + TiClBr → TiCl⁺ + Br + 2 e⁻ (X = Cl)", "ωB97M-V": 11.2, "PBE0-D3(BJ)": 11.36, "r²SCAN-D4": 11.54, "B2GP-PLYP-D3(BJ)": 11.4, "CCSD(T)": 11.5}, {"member": "e⁻ + TiBr2 → TiBr⁺ + Br + 2 e⁻ (X = Br)", "note": "In r²SCAN-D4, TiBr⁺ slid away from the electronic state that it started in.", "ωB97M-V": 11.19, "PBE0-D3(BJ)": 11.34, "r²SCAN-D4": 11.4, "B2GP-PLYP-D3(BJ)": 11.37, "CCSD(T)": 11.48}], "agreement": {"margin": 0.05, "all methods": {"on_each_member's_sign": {"agree": 3, "disagree": 0}, "on_each_pair's_order": {"agree": 2, "disagree": 0, "too_close_to_tell": 1}}, "PBE0-D3(BJ) against ωB97M-V": {"on_each_member's_sign": {"agree": 3, "disagree": 0}, "on_each_pair's_order": {"agree": 2, "disagree": 0, "too_close_to_tell": 1}, "mean_difference": 0.13, "mean_absolute_difference_as_percent_of_the_mean_size": 1.2, "mean_absolute_difference_in_changes_between_members_as_percent_of_their_mean_size": 8.5}, "r²SCAN-D4 against ωB97M-V": {"on_each_member's_sign": {"agree": 3, "disagree": 0}, "on_each_pair's_order": {"agree": 2, "disagree": 0, "too_close_to_tell": 1}, "mean_difference": 0.247, "mean_absolute_difference_as_percent_of_the_mean_size": 2.3, "mean_absolute_difference_in_changes_between_members_as_percent_of_their_mean_size": 16.0}, "B2GP-PLYP-D3(BJ) against ωB97M-V": {"on_each_member's_sign": {"agree": 3, "disagree": 0}, "on_each_pair's_order": {"agree": 2, "disagree": 0, "too_close_to_tell": 1}, "mean_difference": 0.18, "mean_absolute_difference_as_percent_of_the_mean_size": 1.7, "mean_absolute_difference_in_changes_between_members_as_percent_of_their_mean_size": 4.3}, "CCSD(T) against ωB97M-V": {"on_each_member's_sign": {"agree": 3, "disagree": 0}, "on_each_pair's_order": {"agree": 2, "disagree": 0, "too_close_to_tell": 1}, "mean_difference": 0.267, "mean_absolute_difference_as_percent_of_the_mean_size": 2.5, "mean_absolute_difference_in_changes_between_members_as_percent_of_their_mean_size": 9.6}}}, {"quantity": "the threshold at 0 K of dissociative attachment, with the electron on what remains, in eV", "methods_and_checks": ["A threshold is the least energy that an electron has to bring for the parts at rest, with no barrier or resonance calculated, and a negative one means that the step gives out energy. Single points in PySCF, in a triple-zeta basis with diffuse functions (quadruple zeta for CCSD(T)), on ωB97X-D3(BJ) structures, with a shared spin–orbit shift and, unless the value is vertical, zero-point energy. A member may never have been made. Each ion has the lowest form that any start reached. Other isomers weren't searched for, and may lie lower. Thresholds of attachment aren't checked against measurements."], "members": [{"member": "e⁻ + TiCpBr → TiCp⁻ + Br (X = Cp)", "note": "The methods disagree on the spin of TiCp⁻: the quintet is lower in PBE0-D3(BJ) and r²SCAN-D4, by up to 0.15 eV. The relaxed TiCp⁻ is taken as the triplet in every method. In r²SCAN-D4, TiCp⁻ slid away from the electronic state that it started in.", "ωB97M-V": 4.31, "PBE0-D3(BJ)": 4.51, "r²SCAN-D4": 4.54, "B2GP-PLYP-D3(BJ)": 4.46, "CCSD(T)": 4.3}, {"member": "e⁻ + TiClBr → TiCl⁻ + Br (X = Cl)", "ωB97M-V": 3.13, "PBE0-D3(BJ)": 3.33, "r²SCAN-D4": 3.48, "B2GP-PLYP-D3(BJ)": 3.31, "CCSD(T)": 3.21}, {"member": "e⁻ + TiBr2 → TiBr⁻ + Br (X = Br)", "ωB97M-V": 3.07, "PBE0-D3(BJ)": 3.28, "r²SCAN-D4": 3.43, "B2GP-PLYP-D3(BJ)": 3.24, "CCSD(T)": 3.14}], "agreement": {"margin": 0.05, "all methods": {"on_each_member's_sign": {"agree": 3, "disagree": 0}, "on_each_pair's_order": {"agree": 2, "disagree": 0, "too_close_to_tell": 1}}, "PBE0-D3(BJ) against ωB97M-V": {"on_each_member's_sign": {"agree": 3, "disagree": 0}, "on_each_pair's_order": {"agree": 2, "disagree": 0, "too_close_to_tell": 1}, "mean_difference": 0.203, "mean_absolute_difference_as_percent_of_the_mean_size": 5.8, "mean_absolute_difference_in_changes_between_members_as_percent_of_their_mean_size": 0.8}, "r²SCAN-D4 against ωB97M-V": {"on_each_member's_sign": {"agree": 3, "disagree": 0}, "on_each_pair's_order": {"agree": 2, "disagree": 0, "too_close_to_tell": 1}, "mean_difference": 0.313, "mean_absolute_difference_as_percent_of_the_mean_size": 8.9, "mean_absolute_difference_in_changes_between_members_as_percent_of_their_mean_size": 10.5}, "B2GP-PLYP-D3(BJ) against ωB97M-V": {"on_each_member's_sign": {"agree": 3, "disagree": 0}, "on_each_pair's_order": {"agree": 3, "disagree": 0}, "mean_difference": 0.167, "mean_absolute_difference_as_percent_of_the_mean_size": 4.8, "mean_absolute_difference_in_changes_between_members_as_percent_of_their_mean_size": 2.4}, "CCSD(T) against ωB97M-V": {"on_each_member's_sign": {"agree": 3, "disagree": 0}, "on_each_pair's_order": {"agree": 3, "disagree": 0}, "mean_difference": 0.0467, "mean_absolute_difference_as_percent_of_the_mean_size": 1.5, "mean_absolute_difference_in_changes_between_members_as_percent_of_their_mean_size": 7.3}}}]}